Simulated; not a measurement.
{"material": "amorphous Ga₀.₈Si₀.₂O₁.₁₆N₀.₂₉ on monolayer MoTe₂", "family": "amorphous insulators on monolayer channels", "design": {"channel": "MoTe2", "host": "Ga", "guest": "Si", "share": 0.2, "nitrogen": 0.2}, "what": "one cell of amorphous Ga₀.₈Si₀.₂O₁.₁₆N₀.₂₉", "formula": "Ga41N15O59Si10", "method": "Quenched from the melt with the learned potential PET-MAD, which also gave the vibrations, and relaxed with its cell in r²SCAN (our DFT code). The gap with vibrations is from one snapshot, so its difference from the gap at rest is noisy. A gap is at Γ. It passes over one filled level for every 20 anions, and up to as many empty ones that are spread over fewer than ten atoms. The optical permittivity is from r²SCAN in VASP.", "check_against_measurements": {"summary": "This method failed its check, against 20 barriers for holes by photoemission on MoS₂ and WS₂ of one or more layers. A change of insulator was 1.31 eV off (root mean square), where 0.5 was allowed and predicting no change gives 1.28. The values were 1.0 eV off, and the worst, one each of TiO₂ and ZnO, 2.5 eV. Three changes of channel on silica were 0.95 eV off, against 0.57. Six conduction edges by internal photoemission were from 0.4 eV too low to 1.4 eV too high. These figures are from before hydrogen was tethered to the anions in the melt. The channel's gap, which the barrier for electrons subtracts, is unchecked, as are the density, the permittivity and the bonds.", "properties": {}}, "caveats": ["By our own rule, a cell is partly crystallised if its cations' strongest Bragg peak is over half a perfect crystal's. Glassy ones have 0.15 to 0.4 of it, and some lie between.", "The hybrid's gaps of these glasses can miss those of real films by about 2 eV either way. Silica's is 9.9 eV against a measured 8.9 (Afanas'ev and Stesmans, 2000)."], "quench_ps": 14.1, "partly_crystallised": false, "density_g_cm3": 4.053, "optical_permittivity_zz": 3.151, "gap_ev": {"r2scan": 2.443, "hse06": 3.462, "dielectric_dependent_pbe0": 4.819, "dielectric_dependent_pbe0_with_vibrations": 4.777}, "cations": {"Ga": {"anions_around": 4.122, "median_bond_angstrom": 1.893}, "Si": {"anions_around": 4.0, "median_bond_angstrom": 1.627}}, "largest_force_left_ev_angstrom": 0.055, "structure_from_learned_potential": {"lattice_angstrom": [[12.109, 0.0, 0.0], [0.0, 12.109, 0.0], [0.0, 0.0, 12.109]], "sites_fractional": [["Ga", 0.8787, 0.3057, 0.8313], ["N", 0.6438, 0.3294, 0.0431], ["O", 0.5877, 0.798, 0.4207], ["O", 0.9816, 0.7041, 0.4626], ["Ga", 0.2617, 0.5185, 0.862], ["Ga", 0.7489, 0.958, 0.1132], ["O", 0.233, 0.7956, 0.2244], ["Si", 0.6676, 0.4302, 0.9461], ["Ga", 0.5014, 0.6317, 0.5768], ["Ga", 0.6953, 0.6925, 0.986], ["Ga", 0.6024, 0.2098, 0.4875], ["O", 0.9767, 0.3901, 0.7631], ["O", 0.7969, 0.4288, 0.9009], ["O", 0.4709, 0.2333, 0.4219], ["O", 0.631, 0.7048, 0.6238], ["Ga", 0.7202, 0.1077, 0.7903], ["Ga", 0.5375, 0.6884, 0.3238], ["O", 0.6293, 0.0485, 0.4608], ["Ga", 0.2181, 0.794, 0.7814], ["Ga", 0.6434, 0.7988, 0.7521], ["N", 0.9437, 0.414, 0.4155], ["Ga", 0.8419, 0.3144, 0.47], ["O", 0.3013, 0.1036, 0.3493], ["O", 0.1865, 0.7207, 0.6373], ["O", 0.7918, 0.8062, 0.7562], ["O", 0.7927, 0.8506, 0.4484], ["O", 0.3535, 0.2707, 0.243], ["Si", 0.7487, 0.5862, 0.2871], ["O", 0.7691, 0.8143, 0.0679], ["O", 0.6094, 0.053, 0.062], ["Si", 0.0437, 0.5041, 0.7455], ["O", 0.4215, 0.3405, 0.7661], ["O", 0.4496, 0.4398, 0.146], ["Ga", 0.9987, 0.5528, 0.1669], ["O", 0.5646, 0.1655, 0.6287], ["O", 0.3691, 0.8186, 0.8058], ["O", 0.1106, 0.8445, 0.8975], ["O", 0.6656, 0.6769, 0.2379], ["O", 0.4105, 0.0017, 0.5697], ["Ga", 0.9323, 0.3074, 0.0771], ["Ga", 0.9102, 0.5299, 0.9383], ["O", 0.2201, 0.9317, 0.7052], ["N", 0.4134, 0.674, 0.2411], ["Si", 0.0055, 0.3466, 0.3106], ["Ga", 0.6465, 0.4701, 0.4451], ["Ga", 0.0326, 0.701, 0.6105], ["Si", 0.4852, 0.458, 0.7643], ["Ga", 0.5882, 0.1941, 0.0007], ["Ga", 0.0918, 0.9611, 0.6181], ["Ga", 0.8814, 0.7328, 0.1363], ["O", 0.955, 0.8333, 0.2501], ["O", 0.5487, 0.9181, 0.7106], ["O", 0.0334, 0.0475, 0.927], ["O", 0.4184, 0.2038, 0.013], ["O", 0.681, 0.4666, 0.2724], ["O", 0.5984, 0.4409, 0.8338], ["Ga", 0.4937, 0.2089, 0.7562], ["O", 0.2199, 0.6679, 0.8788], ["N", 0.6926, 0.3317, 0.4822], ["Ga", 0.3474, 0.1039, 0.9271], ["Ga", 0.037, 0.1153, 0.4508], ["O", 0.8286, 0.0237, 0.8656], ["N", 0.0362, 0.6942, 0.0927], ["O", 0.1621, 0.084, 0.5377], ["O", 0.0046, 0.5562, 0.6251], ["Ga", 0.375, 0.7972, 0.1512], ["Ga", 0.3546, 0.3274, 0.0809], ["O", 0.1033, 0.9434, 0.0995], ["Ga", 0.1548, 0.4304, 0.0933], ["Ga", 0.5754, 0.0136, 0.5988], ["N", 0.8984, 0.2221, 0.9594], ["N", 0.0026, 0.6011, 0.8425], ["O", 0.8678, 0.0379, 0.0805], ["O", 0.9728, 0.038, 0.6871], ["Si", 0.267, 0.7439, 0.5271], ["O", 0.2425, 0.8659, 0.4761], ["Ga", 0.7097, 0.727, 0.4959], ["O", 0.0821, 0.4383, 0.2489], ["Ga", 0.3635, 0.565, 0.1066], ["Ga", 0.8766, 0.9218, 0.7317], ["N", 0.5944, 0.734, 0.8822], ["Si", 0.9077, 0.082, 0.961], ["Si", 0.124, 0.9603, 0.9708], ["O", 0.1923, 0.2761, 0.115], ["O", 0.499, 0.1106, 0.2421], ["Ga", 0.6715, 0.9248, 0.3794], ["O", 0.3914, 0.7298, 0.5715], ["Ga", 0.9205, 0.5672, 0.4227], ["Ga", 0.2663, 0.6571, 0.2955], ["O", 0.7496, 0.023, 0.6608], ["Ga", 0.8654, 0.1241, 0.6202], ["N", 0.6029, 0.1701, 0.8541], ["Ga", 0.6004, 0.4358, 0.1464], ["O", 0.0177, 0.9592, 0.458], ["O", 0.2277, 0.5598, 0.1829], ["O", 0.2485, 0.005, 0.957], ["O", 0.0007, 0.838, 0.6629], ["Ga", 0.092, 0.8176, 0.1752], ["O", 0.9229, 0.2853, 0.2239], ["O", 0.5121, 0.4978, 0.6409], ["Ga", 0.2099, 0.22, 0.2557], ["O", 0.1746, 0.4753, 0.7506], ["O", 0.6377, 0.5383, 0.0267], ["O", 0.4411, 0.929, 0.1382], ["N", 0.8818, 0.6062, 0.2514], ["Ga", 0.9407, 0.8429, 0.4013], ["O", 0.3881, 0.092, 0.7856], ["O", 0.8296, 0.6298, 0.0188], ["N", 0.9015, 0.1757, 0.484], ["Ga", 0.4445, 0.7096, 0.8862], ["O", 0.3866, 0.6995, 0.0277], ["O", 0.2299, 0.6508, 0.438], ["Ga", 0.3833, 0.9473, 0.7146], ["O", 0.0922, 0.2376, 0.3485], ["Si", 0.4152, 0.1769, 0.319], ["O", 0.8104, 0.2218, 0.7268], ["N", 0.9978, 0.4472, 0.0481], ["Ga", 0.2872, 0.0112, 0.4819], ["O", 0.4101, 0.5574, 0.8244], ["Si", 0.5448, 0.0053, 0.173], ["Ga", 0.0795, 0.6926, 0.9402], ["N", 0.6563, 0.9496, 0.234], ["O", 0.5337, 0.5736, 0.4347], ["N", 0.2835, 0.4526, 0.0038], ["N", 0.7593, 0.5894, 0.4346]]}, "structure_after_r2scan": {"lattice_angstrom": [[12.257, 0.02, -0.214], [0.02, 11.714, -0.113], [-0.214, -0.113, 12.256]], "sites_fractional": [["Ga", 0.8735, 0.3043, 0.8273], ["N", 0.651, 0.33, 0.0376], ["O", 0.5913, 0.8033, 0.4225], ["O", 0.9868, 0.7016, 0.4608], ["Ga", 0.2628, 0.5125, 0.8653], ["Ga", 0.747, 0.969, 0.1182], ["O", 0.2358, 0.7989, 0.2257], ["Si", 0.6704, 0.4329, 0.943], ["Ga", 0.5015, 0.6281, 0.5731], ["Ga", 0.6964, 0.6982, 0.9855], ["Ga", 0.5987, 0.2133, 0.4937], ["O", 0.9751, 0.3816, 0.7617], ["O", 0.7952, 0.4327, 0.8955], ["O", 0.4666, 0.242, 0.4285], ["O", 0.6324, 0.6995, 0.6196], ["Ga", 0.7187, 0.1001, 0.7833], ["Ga", 0.5372, 0.6895, 0.3257], ["O", 0.6215, 0.0495, 0.4635], ["Ga", 0.2174, 0.7927, 0.785], ["Ga", 0.6454, 0.7942, 0.7499], ["N", 0.9398, 0.411, 0.4093], ["Ga", 0.8413, 0.312, 0.4657], ["O", 0.3005, 0.1052, 0.3494], ["O", 0.1917, 0.7151, 0.6341], ["O", 0.7926, 0.7964, 0.749], ["O", 0.7982, 0.8516, 0.4485], ["O", 0.3478, 0.2772, 0.2463], ["Si", 0.7475, 0.5923, 0.2827], ["O", 0.763, 0.8186, 0.0757], ["O", 0.6093, 0.0564, 0.0689], ["Si", 0.0442, 0.4973, 0.7484], ["O", 0.4182, 0.3369, 0.7704], ["O", 0.4554, 0.4383, 0.1424], ["Ga", 0.9967, 0.5543, 0.1674], ["O", 0.5622, 0.1649, 0.6304], ["O", 0.3679, 0.8179, 0.8086], ["O", 0.1131, 0.8469, 0.902], ["O", 0.6593, 0.6827, 0.2384], ["O", 0.4037, 0.0011, 0.5711], ["Ga", 0.9301, 0.305, 0.0736], ["Ga", 0.9118, 0.5312, 0.9367], ["O", 0.2187, 0.9308, 0.7066], ["N", 0.4123, 0.6732, 0.2433], ["Si", 0.0044, 0.3451, 0.3072], ["Ga", 0.6518, 0.47, 0.4338], ["Ga", 0.0396, 0.6949, 0.6078], ["Si", 0.4808, 0.4579, 0.7669], ["Ga", 0.5902, 0.1927, 0.9947], ["Ga", 0.0906, 0.9639, 0.6222], ["Ga", 0.8835, 0.7395, 0.1343], ["O", 0.9601, 0.8411, 0.2525], ["O", 0.5467, 0.9134, 0.7052], ["O", 0.0299, 0.0504, 0.9312], ["O", 0.423, 0.2035, 0.0129], ["O", 0.683, 0.4663, 0.2675], ["O", 0.5966, 0.4414, 0.8329], ["Ga", 0.4933, 0.2039, 0.7566], ["O", 0.2193, 0.6663, 0.8813], ["N", 0.6949, 0.3312, 0.4809], ["Ga", 0.3481, 0.1055, 0.9231], ["Ga", 0.0394, 0.1207, 0.4564], ["O", 0.8291, 0.0147, 0.8611], ["N", 0.0363, 0.6982, 0.0949], ["O", 0.1642, 0.0909, 0.5423], ["O", 0.0076, 0.5489, 0.6284], ["Ga", 0.3752, 0.8001, 0.1553], ["Ga", 0.3539, 0.3235, 0.0864], ["O", 0.1099, 0.9528, 0.1034], ["Ga", 0.1546, 0.4297, 0.0919], ["Ga", 0.5607, 0.0081, 0.5917], ["N", 0.8878, 0.2216, 0.9547], ["N", 0.0055, 0.5977, 0.8452], ["O", 0.8687, 0.0363, 0.0771], ["O", 0.9735, 0.0398, 0.6896], ["Si", 0.2671, 0.7399, 0.5257], ["O", 0.2394, 0.864, 0.4741], ["Ga", 0.7122, 0.7293, 0.4989], ["O", 0.0783, 0.4423, 0.2521], ["Ga", 0.3637, 0.5643, 0.1066], ["Ga", 0.8784, 0.9156, 0.7285], ["N", 0.5953, 0.7377, 0.8798], ["Si", 0.9039, 0.0785, 0.9586], ["Si", 0.1248, 0.9667, 0.9755], ["O", 0.1878, 0.2705, 0.1163], ["O", 0.4987, 0.121, 0.2478], ["Ga", 0.6776, 0.9292, 0.382], ["O", 0.3927, 0.7309, 0.5689], ["Ga", 0.9189, 0.5674, 0.4144], ["Ga", 0.269, 0.6559, 0.2954], ["O", 0.7536, 0.0133, 0.6558], ["Ga", 0.863, 0.121, 0.6189], ["N", 0.6029, 0.1572, 0.8519], ["Ga", 0.6033, 0.4374, 0.1391], ["O", 0.0215, 0.9591, 0.4655], ["O", 0.2306, 0.555, 0.181], ["O", 0.2457, 0.0148, 0.9597], ["O", 0.004, 0.8331, 0.6663], ["Ga", 0.0944, 0.8248, 0.1788], ["O", 0.9248, 0.2805, 0.2171], ["O", 0.4994, 0.4968, 0.6451], ["Ga", 0.2071, 0.217, 0.2555], ["O", 0.1733, 0.4644, 0.7559], ["O", 0.6416, 0.5444, 0.0254], ["O", 0.4471, 0.9317, 0.1455], ["N", 0.8779, 0.6106, 0.2459], ["Ga", 0.9433, 0.8434, 0.4016], ["O", 0.3865, 0.0888, 0.7851], ["O", 0.8334, 0.6375, 0.0113], ["N", 0.9021, 0.1721, 0.4866], ["Ga", 0.4479, 0.7114, 0.8905], ["O", 0.3918, 0.7017, 0.0301], ["O", 0.2326, 0.643, 0.4344], ["Ga", 0.3821, 0.9415, 0.7129], ["O", 0.0908, 0.2347, 0.3465], ["Si", 0.4123, 0.1839, 0.3234], ["O", 0.8012, 0.2203, 0.7218], ["N", 0.9981, 0.4465, 0.048], ["Ga", 0.2815, 0.0141, 0.4819], ["O", 0.4084, 0.5565, 0.8323], ["Si", 0.5484, 0.0133, 0.1803], ["Ga", 0.0821, 0.6932, 0.9439], ["N", 0.6644, 0.9647, 0.2409], ["O", 0.5353, 0.5706, 0.4326], ["N", 0.2817, 0.4464, 0.0051], ["N", 0.7614, 0.5927, 0.4279]]}, "run_times": ["r²SCAN and HSE06 on the channel in our DFT code, 2 runs (3 to 12 atoms): 17 to 235 s each on 16 vCPUs (AMD EPYC, Intel Xeon).", "melt, quench and vibrations of the glass with PET-MAD, 6 runs (125 atoms): 1,916 to 2,799 s each on 4 vCPUs (AMD EPYC).", "r²SCAN relaxation of the glass in our DFT code, 6 runs (125 atoms): 270 to 774 s each on 16 vCPUs (AMD EPYC, Intel Xeon).", "levels of the glass in our DFT code, once with HSE06 and twice with dielectric-dependent PBE0, 6 runs (125 atoms): 382 to 780 s each on 16 vCPUs (AMD EPYC).", "melt and quench of the film with PET-MAD, 16 runs (183 atoms): 1,636 to 3,829 s each on 4 vCPUs (AMD EPYC, Intel Xeon).", "relaxation of the sheet on the film with PET-MAD and D3, 16 runs (219 atoms): 461 to 968 s each on 4 vCPUs (AMD EPYC, Intel Xeon).", "r²SCAN+rVV10 relaxation of the stack in our DFT code, 16 runs (219 atoms): 124 to 299 s each on 16 vCPUs (AMD EPYC, Intel Xeon)."]}